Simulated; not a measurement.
{"property": "capture of carriers at a defect's level", "host": "α-quartz SiO₂", "formula": "SiO2", "space_group": "P3_221", "defect": "Mg on a site of Si next to an interstitial F", "symbol": "Mg_Si–F_i", "level": "(-1/-2)", "method": "Every value is calculated by DFT, and not measured, in our plane-wave PAW DFT code. Each is under its method's name: the screened hybrid HSE06; DD-r²SCAN, which is r²SCAN with a share of 1/ε∞ = 0.417 of unscreened exact exchange; the middle-range hybrid HISS; or plain r²SCAN, whose gap is too narrow. The cell has 144 sites, on r²SCAN's lattice, with one mean-value k-point and smooth cutoffs centred on 510 eV (HSE06 and HISS) and 570 eV (DD-r²SCAN and r²SCAN). Each charge's start came from a search of many sites, shapes and spins in r²SCAN and HSE06, on an earlier build. HSE06 relaxed those starts. To find two states that a downhill path joins, one charge's structure is then given the other charge and relaxed. Each method relaxed both states at those spins, and followed each along the line through the minima, with closed shells kept unpolarised. Lower electronic states were searched for at both minima's structures, and not at the other points. The points take a looser SCF tolerance than the default, which moved a test's energy by under 0.2 meV. Where the carrier leaves its orbital on the defect, the difference of the two curves is extended as a straight line. Levels have Kumagai and Oba's correction (Phys. Rev. B 89, 195205), and count from that method's own band edges. The ions beyond the cell are added, as a second vibration that a point charge displaces, to the relaxation energies, Huang–Rhys factors, light, barriers and cross-sections. Cross-sections follow Alkauskas, Yan and Van de Walle (Phys. Rev. B 90, 075202), on each method's anharmonic curves. All take HSE06's electron–phonon coupling with the bands within 26 meV of the edge, uncorrected for the cell's charge, and a point charge's Sommerfeld factor at HSE06's harmonic mean mass. That analysis is by our own code. There is no spin–orbit coupling, dispersion term, vibrational entropy or narrowing of the gap by vibrations.", "lab_check": {"result": "This kind missed most of the marks that were set before it was compared with measurements. Only its levels passed. The figures are HSE06's, mostly for Si, Ge and GaN, and no gate oxide or silicon nitride was checked.", "levels": "Passed in HSE06 and DD-r²SCAN, and missed in the other two. 55 of 57 were found, and missed by 0.13 eV on average (10% of the gap), and by up to 0.67. DD-r²SCAN's missed by 0.13, HISS's by 0.18 and r²SCAN's by 0.28. Differences within a host missed by 0.14 eV, which is 90% of their mean size, though those over 0.2 eV had the right sign in 93% of pairs. The only three in oxides (Ga₂O₃ and ZnO) were all about 0.4 eV too shallow (34 to 71% of their depth). HSE06's gaps of GaN and AlN are 8% too narrow, and the other hybrids' 5 to 16% too wide. Oxides' gaps may be further off.", "relaxation_energies": "Missed. 20 were too large by 0.17 eV on average (53% of the measured mean), as an offset and not a factor, and the other hybrids' were larger still. In GaN about 0.07 eV of that comes from how the measured ones are defined. Changes within a host were good to 28%, and those over 0.1 eV had the right sign in 96% of pairs. Ten phonon energies were 37% too low, largely as they leave out the ions beyond the cell.", "light": "Missed. All 16 energies were too low, by 0.45 eV on average (17%; DD-r²SCAN's missed by 12% and HISS's by 11%) and by up to 1.3 in ZnO, though changes over 0.2 eV within a host all had the right sign. Ten widths in GaN were within 11% on average, but their order was unreliable.", "cross_sections": "Missed badly. 30 of 44 got a value. The 16 that release under three times their relaxation energy were off by a median factor of 10, and by up to 10⁵. The other 14 were off by a median factor of about 6,000, and by up to 10¹⁰ or more, nearly all too low, as were all 7 at attractive centres.", "barriers": "Missed. The cross-sections' own had a value for only 11, which missed by 0.02 eV on average, or as much as their size. Of the 16 classical barriers on the curves, 8 were under 0.1 eV, and the rest were 0.12 to 2.3 eV. So a high barrier or a small cross-section here doesn't show that the real capture is slow."}, "known_error": "A random sample, of 69 levels of 25 defects, was repeated in HSE06 in a cell about twice as large, at one k-point. In gaps over 2 eV the levels moved by 0.3% of the gap on average, the relaxation energies by 1.5% of their mean and the barriers by 5% of theirs. In narrower gaps those were 1.3%, 7% and 27%, the last mostly in a few cases. Cross-sections typically moved under twofold, but at worst by over 10⁵ (in Ge). By the later, fuller set of those repeats, about one in nine distances between the minima, and one in seven Huang–Rhys factors, moved by 10% or more. Searching 26 crossings in all coordinates changed their barriers by about 20% of their mean, and lowered 5 by over 0.1 eV. In a small cell, VASP's HSE06 repeated 172 sums of the two relaxation energies to 0.3% of their mean in the wider gaps, and to 0.5% in the narrower. In one more it ended in another electronic state, and was 55% higher. A barrier that rests on an extended curve is rough. Searching 61 defects again, with three times the random moves, found a lower state at 7 of their 183 stable charges (4%).", "definitions": "Q is the mass-weighted distance along the straight line from the higher charge's minimum (x = 0) to the lower's (x = 1). A charge's relaxation energy is its energy at the other's structure above its own minimum. Its phonon energy is from the cell's curvature along Q about that minimum, and its Huang–Rhys factor counts the phonons in its relaxation. A barrier on the curves is the least classical energy at which the two states meet, with the carrier at its band's edge. Tunnelling or a crossing off the line can make a real activation energy far lower, and a repulsive centre's field adds to it. Marcus's is (released − λ)²/4λ, for the mean relaxation energy λ, where the two are within twofold. A capture is inverted if it releases more than the final charge's relaxation energy. Light's energies are vertical ones, between the level and that band's edge. They're given where they lie in the gap and both charges keep the carrier on the defect, and don't show that it glows. A width is at half height, for a Gaussian. It takes one vibration along the line for all those in the cell, and so is narrower than they would give wherever soft and stiff ones both take part. A cross-section is for direct capture by many phonons alone, into one final structure, and is the coefficient over √(3kT/m), with the density-of-states mass. It leaves out capture through excited or hydrogen-like states, other vibrations, Auger capture and light, so a real one can be far larger. The carrier is taken to be in its band, though many oxides trap holes by themselves. A host's atom between the sites, with an empty site beside it, has sometimes just swung aside by about 1 Å, with its bonds whole. A small v is a vacancy.", "notes_with_values_in_HSE06_unless_they_name_another_method": ["Some of these results are doubtful; see the notes after them."], "band_gap_eV": {"HSE06": 7.82, "DD-r²SCAN": 10.58, "HISS": 8.97, "r²SCAN": 6.61}, "level_above_valence_band_eV": {"HSE06": 4.08, "DD-r²SCAN": 5.48, "HISS": 4.68, "r²SCAN": 3.02}, "distance_between_the_minima_u½Å": {"HSE06": 6.96, "DD-r²SCAN": 7.02, "HISS": 7.04, "r²SCAN": 6.98}, "longest_move_of_an_atom_Å": {"HSE06": 1.1, "DD-r²SCAN": 1.11, "HISS": 1.1, "r²SCAN": 1.1}, "part_of_each_relaxation_energy_from_ions_beyond_the_cell_eV": 0.33, "states": [{"charge": -1, "net_spin_μB": 0, "structure_in_HSE06": "One F lies 0.67 Å from a 2-fold site of O, with 1 Si at 1.60 Å and 1 Mg at 2.02 Å. One Mg lies 0.34 Å from a 4-fold site of Si, with 3 O at 1.85 to 1.86 Å and 1 F at 2.02 Å. One O lies 0.91 Å from a 2-fold site of O, with 1 O at 1.45 Å and 1 Si at 1.64 Å. Of the host's other atoms, these have drawn apart: Si–O from 1.62 to 2.24 Å.", "relaxation_energy_eV": {"HSE06": 3.23, "DD-r²SCAN": 4.3, "HISS": 4.05, "r²SCAN": 2.12}, "phonon_energy_meV": {"HSE06": 56, "DD-r²SCAN": 59, "HISS": 59, "r²SCAN": 51}, "Huang_Rhys_factor": {"HSE06": 55.0, "DD-r²SCAN": 70.0, "HISS": 65.0, "r²SCAN": 38.0}}, {"charge": -2, "net_spin_μB": 1, "structure_in_HSE06": "One O lies between the sites, with 1 Si at 1.66 Å, 1 F at 2.09 Å and 1 Mg at 2.19 Å. One F lies between the sites, with 1 Si at 1.76 Å, 1 Mg at 2.09 Å and 1 O at 2.09 Å. One Mg lies on a 4-fold site of Si, with 4 O at 1.89 to 2.19 Å and 1 F at 2.09 Å. A 2-fold site of O is empty, 1.07 Å from the O, 1.18 Å from the F and 1.48 Å from the Mg.", "relaxation_is_a_rough_one_from_an_extended_curve_in": "HSE06, DD-r²SCAN, HISS and r²SCAN", "relaxation_energy_eV": {"HSE06": 5.56, "DD-r²SCAN": 6.31, "HISS": 6.25, "r²SCAN": 5.03}, "phonon_energy_meV": {"HSE06": 41, "DD-r²SCAN": 43, "HISS": 43, "r²SCAN": 40}, "Huang_Rhys_factor": {"HSE06": 130.0, "DD-r²SCAN": 140.0, "HISS": 140.0, "r²SCAN": 120.0}}], "electron_capture": {"reaction": "Mg_Si–F_i(-1) + e⁻ → Mg_Si–F_i(-2)", "centre": "repulsive", "energy_released_eV": {"HSE06": 3.74, "DD-r²SCAN": 5.1, "HISS": 4.29, "r²SCAN": 3.59}, "barrier_rests_on_an_extended_curve_in": "DD-r²SCAN", "barrier_on_the_curves_eV": {"DD-r²SCAN": 0.08}, "Marcus's_barrier_eV": {"HSE06": 0.02, "DD-r²SCAN": 0.0, "HISS": 0.04}, "absorbed_light_that_frees_the_carrier_eV": {"HSE06": 6.97, "DD-r²SCAN": 9.4, "HISS": 8.34, "r²SCAN": 5.71}, "no_cross_section": "No usable electron–phonon coupling was obtained."}, "hole_capture": {"reaction": "Mg_Si–F_i(-2) + h⁺ → Mg_Si–F_i(-1)", "centre": "attractive", "energy_released_eV": {"HSE06": 4.08, "DD-r²SCAN": 5.48, "HISS": 4.68, "r²SCAN": 3.02}, "barrier_on_the_curves_eV": {"HSE06": "not found, as the level stops moving", "DD-r²SCAN": "not found, as the level stops moving", "HISS": "not found, as the level stops moving", "r²SCAN": "not found, as the level stops moving"}, "Marcus's_barrier_eV": {"HSE06": 0.01, "DD-r²SCAN": 0.0, "HISS": 0.01}, "emitted_light_eV": {"HSE06": 0.85, "DD-r²SCAN": 1.18, "HISS": 0.63, "r²SCAN": 0.89}, "no_cross_section": "No usable electron–phonon coupling was obtained."}, "agreement_between_methods": {"the_level_lies": {"in the gap's upper half": "HSE06, DD-r²SCAN and HISS", "in the gap's lower half": "r²SCAN"}, "the_electron's_capture_is": {"not inverted": "HSE06, DD-r²SCAN, HISS and r²SCAN"}, "the_hole's_capture_is": {"inverted": "HSE06, DD-r²SCAN, HISS and r²SCAN"}, "range_of_λ_among_the_hybrids_as_percent_of_its_mean": 18}, "atoms_in_HSE06": {"orbital_that_takes_the_carrier": "By Löwdin's projections at x = 0.5 and one k-point, which can make like atoms differ, it has 52% on O1 (mostly p) and 37% on O2 (mostly p), and 0% on the half of the atoms that is furthest from the defect.", "bonds_and_near_distances_that_change_most_Å_from_-1_to_-2": ["O1–Mg1 3.496 → 2.194", "O2–O1 1.449 → 2.337", "Si1–O2 2.244 → 1.693", "Si1–F1 1.600 → 1.765", "F1–Mg1 2.016 → 2.094", "Si2–O2 1.654 → 1.591"], "columns": "atom | place at x = 0, in Å from the defect's middle | move to x = 1, in Å | moments at x = 0 and 1, in μB | Bader charges likewise", "nearest_atoms": ["O1 | 0.86 0.74 1.51 | -0.35 0.10 -1.04 | 0.00 0.80 | -0.82 -0.95", "F1 | 0.56 -0.46 -0.57 | 0.40 -0.44 -0.03 | 0.00 0.11 | -0.89 -0.83", "Mg1 | -1.42 -0.28 -0.94 | 0.41 0.09 0.21 | 0.00 0.01 | 1.75 1.76", "O2 | 1.61 0.47 2.72 | -0.03 -0.08 -0.22 | 0.00 0.05 | -0.88 -1.64", "Si1 | 1.30 -0.68 0.82 | 0.11 0.24 0.22 | 0.00 0.02 | 3.35 3.35", "O3 | -1.28 -1.56 -2.27 | 0.07 0.12 0.11 | 0.00 0.00 | -1.65 -1.65", "O4 | -2.08 -0.82 0.70 | 0.02 -0.01 -0.01 | 0.00 0.00 | -1.66 -1.65", "O5 | -1.58 1.52 -1.41 | -0.04 -0.05 0.02 | 0.00 0.00 | -1.66 -1.65", "Si2 | 2.53 1.81 3.06 | -0.12 -0.14 -0.09 | 0.00 0.00 | 3.33 3.34"]}, "curves_in_HSE06": {"columns": "x | Q in u½Å | the cell's energy in eV above its own minimum, of Mg_Si–F_i(-1) | of Mg_Si–F_i(-2). Brackets mark a point that the curve leaves out, as one charge's electrons are changing their state there or before it, and a dash one that wasn't obtained.", "points": ["-0.32 | -2.23 | 2.645 | –", "-0.25 | -1.73 | 1.436 | (6.410)", "-0.17 | -1.20 | 0.631 | (5.612)", "-0.10 | -0.69 | 0.192 | (5.177)", "0.00 | 0.00 | 0.000 | (4.896)", "0.10 | 0.70 | 0.152 | 3.896", "0.20 | 1.39 | 0.531 | 2.860", "0.30 | 2.09 | 1.033 | 2.127", "0.40 | 2.78 | 1.564 | 1.605", "0.50 | 3.48 | 2.049 | 1.205", "0.60 | 4.18 | 2.410 | 0.866", "0.70 | 4.87 | 2.623 | 0.559", "0.80 | 5.57 | 2.732 | 0.288", "0.90 | 6.27 | 2.801 | 0.083", "1.00 | 6.96 | 2.897 | 0.000", "1.13 | 7.90 | 3.197 | 0.204", "1.22 | 8.53 | 3.616 | 0.632", "1.32 | 9.20 | 4.372 | 1.434", "1.42 | 9.86 | (5.516) | 2.639"]}, "repeats": {"HSE06_in_72_sites_at_one_k_point": {"note": "A relaxation energy is a rough one, from an extended curve.", "level_above_valence_band_eV": 4.06, "distance_u½Å": 7.1, "relaxation_energies_eV": [3.26, 5.51], "barriers_eV": {"electron": 0.18, "hole": "not found, as the level stops moving"}}}, "host_crystal": {"primitive_cell_Å": ["4.9192 0.0000 0.0000", "-2.4596 4.2602 0.0000", "0.0000 0.0000 5.4160"], "supercell_matrix": [[-2, 1, 0], [-2, -3, 0], [2, 1, 2]], "nearest_image_Å": 13, "means_over_directions_in_r²SCAN": {"optical_permittivity": 2.4, "static_permittivity": 4.5, "mean_longitudinal_optical_phonon_meV": 124}, "masses_of_one_band_and_valley_in_HSE06": {"electron": {"density_of_states": 0.49, "harmonic_mean": 0.49}, "hole": {"density_of_states": 4.2, "harmonic_mean": 3.0}}}, "notes_on_the_results": {"notes_with_values_in_HSE06_unless_they_name_another_method": ["The search for starts, in HSE06 or r²SCAN, met a state well under its own lowest Mg_Si–F_i(-1), at this charge or another, in which the host had rearranged further or another defect had formed. That state wasn't taken as a start.", "At the other charge's structure Mg_Si–F_i(-1) has a lower electronic state than the one whose values are given: by 1.23 eV in HSE06 (net spin 0 μB), 2.16 eV in DD-r²SCAN (net spin 2 μB), 1.69 eV in HISS (net spin 2 μB) and 0.79 eV in r²SCAN (net spin 2 μB).", "In Mg_Si–F_i(-1) an atom has taken another's site.", "In HSE06, DD-r²SCAN, HISS and r²SCAN the level stops moving along the line before it reaches the valence band. An excited state, which an extended curve may follow, or other motions could still take it there, so this doesn't show that holes are captured slowly.", "In HSE06, DD-r²SCAN, HISS and r²SCAN an atom moves by over 0.6 Å, so one straight vibration describes the change only roughly.", "A level that involves a strongly relaxed state can depend on the cell. "]}, "run_times": ["HSE06 relaxation and search for lower electronic states in our DFT code, 3 runs (145 atoms): 25 to 29 s each on one H100.", "HSE06 in our DFT code: both charges' relaxations, the points of both curves, and the searches for lower electronic states, 2 runs (73 to 145 atoms): 103 to 185 s each on one H100.", "HSE06 relaxation of the perfect supercell, and band edges in the primitive cell, in our DFT code, 2 runs (72 to 144 atoms): 14 to 15 s each on one H200.", "DD-r²SCAN in our DFT code: both charges' relaxations, the points of both curves, and the searches for lower electronic states (145 atoms): 377 s on one H100.", "DD-r²SCAN relaxation of the perfect supercell, and band edges in the primitive cell, in our DFT code (144 atoms): 16 s on one H200.", "HISS in our DFT code: both charges' relaxations, the points of both curves, and the searches for lower electronic states (145 atoms): 297 s on one H100.", "HISS relaxation of the perfect supercell, and band edges in the primitive cell, in our DFT code (144 atoms): 24 s on one H200.", "r²SCAN in our DFT code: both charges' relaxations, the points of both curves, and the searches for lower electronic states (145 atoms): 776 s on 32 vCPUs (AMD EPYC 9755).", "r²SCAN relaxation of the perfect supercell, and band edges in the primitive cell, in our DFT code (144 atoms): 10 s on 32 vCPUs (AMD EPYC)."]}